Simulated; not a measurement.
{"formula": "LiBa2B5O10", "space_group": "P2_1/m", "property": "phonon spectrum", "method": {"name": "harmonic phonons by finite displacements in r²SCAN", "program": "The DFT code for the forces and phonopy 4.13 for the interpolation, with our own scripts for the force constants and sums", "known_error": "In our tests of r²SCAN on insulators without moments, the highest optical frequency at Γ, without any longitudinal shift, was typically 1.3% from the measured one (91 crystals) and the entropy at 298 K 1.2% (62), with nine in ten within about 6 and 4%, but one soft polar mode was 30% too low."}, "notes": ["The force constants are from frozen waves at 8 distinct wavevectors, on a superlattice that is at least 8 Å across.", "The LO–TO splitting is from Born charges and ε∞ found by perturbation theory with r²SCAN.", "The optical frequencies at Γ are without the shift of the longitudinal modes.", "On a superlattice under 10 Å across the displacements may be off by 5% or more, since it has few of the long waves on which they rest.", "The sums over the modes are given whether or not the crystal survives to each temperature, and leave out anharmonicity and thermal expansion.", "An instability between the calculated wavevectors could be missed, as could a weak one to a uniform strain.", "The Debye temperature is that of a Debye spectrum with the same mean frequency, and can lie far from the usual one, which rests on the sound waves.", "The dispersion's lines are in the reciprocal axes of the conventional cell, and run from Γ up to the wave that doubles the primitive cell. A point with * is interpolated, which is least sure for the lowest branches, and can make a real mode imaginary. At ζ = 0 the longitudinal modes have their shift for that direction. On a superlattice under 10 Å across, a low mode with * can be off by half or more, as one was in our test of HfVGe. Only the lowest and the highest modes are listed, and … stands for the rest.", "Wavevectors q are in the reciprocal axes of the conventional cell.", "The remaining notes are on the crystal's structure and ground state.", "The gap in r²SCAN is typically 20 to 30% too narrow, by our tests."], "structure": {"cell": {"a": 4.416, "b": 14.581, "c": 6.719, "beta": 104.31}, "sites": [["Li", "2e", 0.0125, 0.25, 0.0229], ["Ba", "4f", 0.3338, 0.5885, 0.6966], ["B", "2e", 0.2334, 0.25, 0.4974], ["B", "4f", 0.0484, 0.5796, 0.1779], ["B", "4f", 0.44, 0.1637, 0.8239], ["O", "2e", 0.0529, 0.25, 0.3053], ["O", "2e", 0.3775, 0.25, 0.9167], ["O", "4f", 0.1715, 0.5131, 0.3096], ["O", "4f", 0.2201, 0.6454, 0.1052], ["O", "4f", 0.2779, 0.0868, 0.8973], ["O", "4f", 0.3319, 0.1678, 0.5974]], "relaxed_in": "r²SCAN", "starting_structure": "a calculated one from the Materials Project"}, "values": {"has_imaginary_modes": false, "highest_frequency_cm-1": 1498, "optical_frequencies_at_gamma_cm-1": [48, 64, 72, 75, 79, 84, 86, 92, 93, 102, 108, 121, 126, 129, 130, 131, 135, 148, 154, 157, 164, 188, 189, 191, 196, 213, 219, 239, 254, 267, 284, 294, 299, 313, 316, 319, 322, 384, 385, 389, 392, 411, 413, 434, 436, 468, 476, 478, 481, 485, 485, 520, 520, 564, 565, 574, 577, 619, 623, 639, 642, 684, 697, 702, 702, 711, 713, 733, 735, 742, 748, 761, 767, 779, 799, 892, 892, 895, 896, 924, 925, 930, 930, 973, 974, 980, 1000, 1016, 1050, 1059, 1064, 1087, 1087, 1190, 1196, 1210, 1211, 1268, 1324, 1406, 1407, 1414, 1414, 1424, 1455], "highest_longitudinal_frequency_at_gamma_cm-1": 1498, "frequencies_at_zone_boundary_cm-1": {"q = (0, 1/2, 0)": [30, 30, 38, 38, 54, 54, 79, 79, 87, 87, 92, 92, 100, 100, 126, 126, 131, 131, 149, 149, 152, 152, 163, 163, 189, 189, 194, 194, 217, 217, 246, 246, 278, 278, 296, 296, 314, 314, 322, 322, 385, 385, 391, 391, 412, 412, 434, 434, 476, 476, 480, 480, 487, 487, 520, 520, 564, 564, 576, 576, 621, 621, 640, 640, 691, 691, 702, 702, 712, 712, 734, 734, 746, 746, 763, 763, 797, 797, 892, 892, 896, 896, 925, 925, 930, 930, 974, 974, 1000, 1000, 1051, 1051, 1062, 1062, 1087, 1087, 1195, 1195, 1211, 1211, 1325, 1325, 1406, 1406, 1419, 1419, 1453, 1453], "q = (0, 0, 1/2)": [44, 51, 55, 55, 66, 69, 75, 75, 92, 106, 108, 111, 112, 113, 115, 119, 127, 127, 131, 136, 140, 147, 176, 179, 191, 192, 194, 197, 226, 227, 230, 232, 263, 274, 294, 298, 313, 318, 338, 340, 383, 384, 384, 385, 409, 413, 418, 419, 470, 473, 478, 482, 485, 485, 507, 507, 576, 576, 589, 590, 617, 619, 642, 644, 686, 691, 702, 703, 713, 714, 733, 735, 746, 750, 758, 768, 779, 793, 891, 893, 904, 906, 922, 927, 933, 933, 977, 978, 980, 997, 1017, 1036, 1063, 1080, 1099, 1111, 1190, 1197, 1207, 1213, 1269, 1286, 1388, 1397, 1409, 1446, 1467, 1495], "q = (0, 1/2, 1/2)": [45, 45, 61, 61, 72, 72, 75, 75, 87, 87, 109, 109, 112, 112, 120, 120, 125, 125, 133, 133, 148, 148, 177, 177, 193, 193, 196, 196, 223, 223, 233, 233, 267, 267, 296, 296, 316, 316, 340, 340, 384, 384, 385, 385, 411, 411, 418, 418, 472, 472, 480, 480, 485, 485, 507, 507, 576, 576, 589, 589, 618, 618, 643, 643, 689, 689, 702, 702, 714, 714, 734, 734, 748, 748, 760, 760, 788, 788, 891, 891, 906, 906, 923, 923, 933, 933, 977, 977, 989, 989, 1023, 1023, 1075, 1075, 1104, 1104, 1193, 1193, 1210, 1210, 1278, 1278, 1391, 1391, 1425, 1425, 1485, 1485], "q = (1/2, 0, 1/2)": [66, 69, 75, 76, 78, 83, 87, 90, 91, 99, 105, 106, 117, 119, 134, 134, 137, 142, 145, 146, 160, 169, 192, 193, 195, 199, 202, 203, 240, 243, 271, 278, 279, 281, 289, 290, 358, 360, 361, 370, 384, 388, 411, 417, 429, 430, 443, 446, 447, 450, 480, 480, 496, 498, 536, 539, 544, 548, 578, 580, 596, 600, 613, 614, 675, 676, 677, 678, 701, 704, 735, 744, 746, 756, 757, 761, 831, 836, 845, 849, 887, 890, 923, 924, 928, 928, 934, 935, 1034, 1042, 1047, 1054, 1058, 1062, 1094, 1101, 1217, 1228, 1268, 1294, 1303, 1315, 1390, 1393, 1400, 1405, 1416, 1418], "q = (1/2, 1/2, 1/2)": [67, 67, 76, 76, 82, 82, 86, 86, 95, 95, 105, 105, 118, 118, 133, 133, 139, 139, 145, 145, 167, 167, 193, 193, 195, 195, 204, 204, 242, 242, 274, 274, 279, 279, 290, 290, 359, 359, 366, 366, 386, 386, 414, 414, 429, 429, 444, 444, 449, 449, 480, 480, 497, 497, 537, 537, 547, 547, 579, 579, 598, 598, 614, 614, 676, 676, 677, 677, 702, 702, 738, 738, 756, 756, 757, 757, 834, 834, 847, 847, 889, 889, 924, 924, 928, 928, 934, 934, 1037, 1037, 1052, 1052, 1060, 1060, 1097, 1097, 1222, 1222, 1280, 1280, 1311, 1311, 1391, 1391, 1403, 1403, 1417, 1417], "q = (1/2, 0, 0)": [70, 74, 76, 77, 79, 80, 87, 91, 105, 109, 110, 113, 118, 119, 122, 126, 138, 140, 142, 142, 176, 180, 188, 193, 202, 214, 215, 219, 224, 225, 267, 273, 278, 285, 290, 292, 347, 349, 358, 376, 377, 380, 417, 417, 421, 422, 450, 451, 460, 464, 484, 488, 494, 496, 534, 535, 538, 538, 564, 567, 595, 600, 623, 624, 676, 677, 678, 679, 702, 704, 733, 745, 745, 758, 758, 761, 834, 834, 845, 848, 892, 893, 924, 925, 927, 927, 934, 935, 1033, 1039, 1046, 1053, 1064, 1066, 1094, 1102, 1218, 1224, 1265, 1291, 1302, 1323, 1388, 1390, 1403, 1409, 1420, 1422], "q = (1/2, 1/2, 0)": [72, 72, 76, 76, 81, 81, 88, 88, 106, 106, 113, 113, 118, 118, 125, 125, 138, 138, 142, 142, 176, 176, 194, 194, 209, 209, 214, 214, 226, 226, 271, 271, 279, 279, 291, 291, 348, 348, 370, 370, 378, 378, 417, 417, 421, 421, 450, 450, 462, 462, 486, 486, 495, 495, 534, 534, 538, 538, 566, 566, 598, 598, 623, 623, 677, 677, 678, 678, 703, 703, 736, 736, 756, 756, 758, 758, 834, 834, 846, 846, 892, 892, 924, 924, 927, 927, 934, 934, 1035, 1035, 1050, 1050, 1065, 1065, 1098, 1098, 1221, 1221, 1275, 1275, 1316, 1316, 1388, 1388, 1406, 1406, 1421, 1421]}, "dispersion_cm-1": {"(ζ, 0, 0)": {"ζ = 0": [0, 0, 0, 48, 64, 71, 75, 79, 86, 88, 92, 93, 102, 121, 126, 129, 129, "…", 1413, 1414, 1424, 1424, 1461], "ζ = 1/4*": [53, 54, 68, 68, 74, 81, 83, 89, 92, 100, 103, 105, 119, 121, 130, "…", 1400, 1409, 1413, 1427, 1439], "ζ = 1/2": [70, 74, 76, 77, 79, 80, 87, 91, 105, 109, 110, 113, 118, 119, 122, "…", 1390, 1403, 1409, 1420, 1422]}, "(0, ζ, 0)": {"ζ = 0": [0, 0, 0, 49, 64, 71, 75, 79, 84, 86, 92, 93, 102, 108, 126, 129, 130, "…", 1407, 1414, 1424, 1451, 1455], "ζ = 1/4*": [16, 19, 27, 44, 54, 74, 76, 79, 79, 88, 93, 93, 100, 104, 125, "…", 1407, 1416, 1422, 1451, 1455], "ζ = 1/2": [30, 30, 38, 38, 54, 54, 79, 79, 87, 87, 92, 92, 100, 100, 126, 126, 131, 131, 149, 149, 152, 152, 163, 163, 189, 189, 194, 194, 217, 217, "…", 1211, 1211, 1325, 1325, 1406, 1406, 1419, 1419, 1453, 1453]}, "(0, 0, ζ)": {"ζ = 0": [0, 0, 0, 48, 64, 71, 75, 79, 86, 86, 92, 93, 102, 108, 121, 126, 129, 131, "…", 1413, 1414, 1424, 1425, 1496], "ζ = 1/4*": [29, 33, 52, 57, 65, 68, 73, 77, 84, 96, 98, 105, 108, 116, 118, "…", 1399, 1409, 1437, 1454, 1496], "ζ = 1/2": [44, 51, 55, 55, 66, 69, 75, 75, 92, 106, 108, 111, 112, 113, 115, "…", 1397, 1409, 1446, 1467, 1495]}}, "density_of_states": {"bin_width_cm-1": 100, "percent_of_modes": [9, 14, 10, 7, 10, 6, 6, 9, 4, 7, 6, 1, 4, 3, 4]}, "mean_frequency_cm-1": 581, "mean_frequency_by_element_cm-1": {"Li": 473, "Ba": 97, "B": 890, "O": 535}, "debye_temperature_of_the_mean_frequency_K": 1115, "widest_gap_cm-1": 79, "branch_groups": [{"branches": 36, "range_cm-1": [0, 302], "kinetic_energy_percent": {"O": 57, "Ba": 33}}, {"branches": 28, "range_cm-1": [312, 648], "kinetic_energy_percent": {"O": 67, "Li": 19, "B": 14}}, {"branches": 12, "range_cm-1": [675, 768], "kinetic_energy_percent": {"O": 57, "B": 42}}, {"branches": 2, "range_cm-1": [779, 836], "kinetic_energy_percent": {"O": 65, "B": 35}}, {"branches": 18, "range_cm-1": [845, 1111], "kinetic_energy_percent": {"O": 52, "B": 48}}, {"branches": 6, "range_cm-1": [1190, 1325], "kinetic_energy_percent": {"B": 71, "O": 29}}, {"branches": 6, "range_cm-1": [1386, 1498], "kinetic_energy_percent": {"B": 72, "O": 28}}], "zero_point_energy_meV_per_atom": 108.1, "vibrational_free_energy_meV_per_atom": {"50 K": 108, "100 K": 106, "200 K": 99, "298 K": 86, "600 K": 18, "1000 K": -120}, "vibrational_entropy_J_per_K_mol_atoms": {"50 K": 1.4, "100 K": 4.4, "200 K": 10.1, "298 K": 15.1, "600 K": 27.4, "1000 K": 38.6}, "isochoric_heat_capacity_J_per_K_mol_atoms": {"50 K": 2.8, "100 K": 6.0, "200 K": 10.8, "298 K": 14.4, "600 K": 20.4, "1000 K": 23.0}, "isochoric_specific_heat_at_298_K_J_per_g_K": 0.523, "mean_on_site_force_constant_N_per_m": {"Li": 97, "Ba": 95, "B": 595, "O": 383}, "rms_displacement_along_one_axis_at_298_K_Å": {"Li": 0.101, "Ba": 0.093, "B": 0.082, "O": 0.099}, "rms_displacement_along_one_axis_at_0_K_Å": {"Li": 0.076, "Ba": 0.038, "B": 0.053, "O": 0.058}, "rms_displacement_by_axis_at_298_K_Å": {"Li": {"a": 0.102, "b": 0.103, "c": 0.099}, "Ba": {"a": 0.089, "b": 0.096, "c": 0.093}, "B": {"a": 0.079, "b": 0.081, "c": 0.086}, "O": {"a": 0.103, "b": 0.092, "c": 0.103}}}, "ground_state": {"method": "r²SCAN", "program": "dft", "energy_above_hull_meV_per_atom": 0, "magnetic_order": "none"}, "notes_on_the_results": {"notes": ["The zone's boundary is listed only where a wave doubles the cell. The softest mode there has 59% of its kinetic energy on Ba and 30% on O, and moves the atoms mostly along c."]}, "run_times": {"this_property": ["r²SCAN single point, 259 runs: from 8 s (36 atoms, 48 k-points) to 51 s (72 atoms, 24 k-points) on 16 vCPUs, summing to 95 min.", "r²SCAN DFPT permittivity and Born charges with their ground state (36 atoms, 24 k-points, further k-points of its own for the field's response): 30 s on 16 vCPUs (AMD EPYC).", "phonopy, phonon spectrum and thermal properties from given force constants (36 atoms): 14 s on 4 vCPUs (AMD EPYC).", "phonopy, phonon density of states from given force constants (36 atoms): 6 s on 4 vCPUs (AMD EPYC).", "phonopy, phonon dispersion from given force constants (36 atoms): 2 s on 4 vCPUs (AMD EPYC).", "Together these used 26 vCPU-hours."]}}